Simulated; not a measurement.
{"formula": "NiCo2S4", "space_group": "Fd-3m", "property": "surface energy and work function", "of": {"face": "(1 1 1)", "termination": "half a plane of Co, with S at 1.20 Å beneath it as cut"}, "method": {"name": "r²SCAN on a slab", "program": "dft", "known_error": "In our r²SCAN tests, work functions were 0.2 eV too low on average and up to 0.7 (37 faces of 16 crystals), and five elements' mean surface energies within 21% of measurement; compounds' are untested."}, "notes": ["The slab has no spin, so any moment that Co would take up at the face is left out.", "The surface stress is rough: in our test on one face of a metal, it went from 0.8 to 1.9 N/m with the mesh and the thickness.", "The cut leaves half of one plane on each side, and a face that ends in a whole plane can have very different values.", "The cut breaks 24.0 Co–S (2.24 Å) bonds per nm², for the two new faces together.", "The slab is bare and stoichiometric. A learned potential (PET-OMat) chose its cut and starting positions, from which r²SCAN relaxed it. A reconstruction may have been missed, and no other thickness was tried."], "caution": "Some of these results are doubtful; see the notes after them.", "values": {"surface_energy_J_per_m2": 1.24, "work_function_eV": 5.48, "tensile_surface_stress_averaged_over_directions_N_per_m": -2.4, "outer_atoms_move_out_from_slab_middle_A": {"Co": {"least": -1.97, "greatest": -1.82}}}, "structure": {"origin_choice": 2, "cell": {"a": 9.299}, "sites": [["Ni", "8a", 0.125, 0.125, 0.125], ["Co", "16d", 0.5, 0.5, 0.5], ["S", "32e", 0.259, 0.259, 0.259]], "relaxed_in": "r²SCAN", "starting_structure": "a calculated one from the Materials Project", "slab": {"atoms": 56, "thickness_A": 10.7, "surface_cell": {"a": 6.58, "b": 11.39, "gamma": 90.0}}}, "ground_state": {"method": "r²SCAN", "program": "dft", "energy_above_hull_meV_per_atom": 0, "magnetic_order": "none"}, "notes_on_the_results": {"notes": ["Relaxing forms new Co–S bonds of 2.16 Å in place of severed ones.", "It moves Co atoms by up to 2.0 Å, so the values are of a face that has rearranged, and may no longer end as it was cut.", "Another cut of this face gives 1.18 J/m², as the mean of its two sides."]}, "run_times": {"this_property": ["The learned potential PET-OMat, first guess at the structure, which DFT may not use (14 atoms): 12 s on 4 vCPUs (Intel Xeon).", "The learned potential PET-OMat, screening and relaxations of candidate slabs, 3 runs (at most 112 atoms): from 1.9 min (1 face) to 7.8 min (8 faces) on 16 vCPUs (Intel Xeon), summing to 12 min.", "r²SCAN relaxation in a fixed cell, 6 runs (cell with vacuum): from 24 s (28 atoms, 36 k-points, 5 steps) to 4.9 min (84 atoms, 18 k-points, 10 steps) on 16 vCPUs (Intel Xeon), summing to 13 min.", "r²SCAN single point, 8 runs: from 28 s (28 atoms, 81 k-points, cell with vacuum) to 4.0 min (84 atoms, 45 k-points, cell with vacuum) on 16 vCPUs (Intel Xeon), summing to 17 min.", "r²SCAN single point, 3 runs (14 atoms): from 97 s (1,053 k-points) to 3.0 min (1,080 k-points) on 4 vCPUs (Intel Xeon), summing to 6.4 min.", "Together these used 12 vCPU-hours.", "These runs were for 6 cuts of its faces together."]}}